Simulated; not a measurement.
{"guest": "Sn", "face": "RhAl(110)", "about": "Sn in place of Rh, from the face inwards. That bears on whether it gathers at the face of a growing film of RhAl, or is buried in it. The face was cut from the crystal with a = 2.99 Å, with Al and Rh outermost.", "method": "Plane-wave PAW DFT in VASP 6.6.1, with its usual datasets at 450 eV. rev-vdW-DF2 made the structures, from the proposals of the learned potential PET-MAD. RPBE, BEEF-vdW and r²SCAN+rVV10 are single points on those, with all lengths scaled to each one's own lattice. The face is an ideal one, in a small cell with no other defect, and energies are electronic unless they say otherwise. The slab is Al36Rh36, 10.7 Å thick with its lowest 24 atoms held, in a cell of 0.76 nm² by 24.1 Å. Its k-mesh is 3×3 for structures and 4×4 shifted for energies, which are extrapolated from a Gaussian smearing of 0.2 eV, and have a dipole correction. The slab's runs have no spin, and each state was tested for a magnet from one start in rev-vdW-DF2. Against rev-vdW-DF2's, lengths are +1.1% in RPBE, +0.7% in BEEF-vdW, -0.5% in r²SCAN+rVV10. The guest is counted from solid α-Sn, and the atom that it replaces from solid Rh, which needn't be in equilibrium with this compound.", "search": "One Rh atom was replaced in each of 3 of its planes. At each site, PET-MAD relaxed 32 starts up to 1.5 Å off the site, and DFT the lowest one or two that stayed within 2.4 Å of it and left the other atoms on theirs. Any structure in which whole planes of the film had slid was set aside, even if lower, since these values are for the unfaulted film. The guest may be lower between the atoms, on top of the face, or where a neighbour has filled the site, none of which is sought here, and nor is any barrier.", "known_errors": ["Our check against measurements, mostly quoted ones, had only lone atoms in pure metals, with no halogen and only two on a lattice site. It added the interstitials' zero-point energies. For the deepest H's energy against the enthalpy of solution in the bulk, in 14 cases (H), rev-vdW-DF2 was off by a mean 0.11 eV (24% of their mean size), and by 21% in the changes between them, which met our mark. The first figure is 42% in RPBE, 52% in BEEF-vdW and 23% in r²SCAN+rVV10. For the face's state against the deepest, beside the enthalpy of segregation, in 15 cases (C, S, Si and H), rev-vdW-DF2 was off by a mean 0.29 eV (23% of their mean size), and by 56% in the changes between them, which missed our mark. The first figure is 25% in RPBE, 25% in BEEF-vdW and 30% in r²SCAN+rVV10. Those on a lattice site were off by 0.70 eV (50%) and 0.75 eV (79%), against measurements that we had marked beforehand as weak.", "In random samples, the differences between a case's states and tops moved by a mean 0.01 eV (1% of their mean size) and at most 0.10 eV, in 174 cases, with two more k-points each way in rev-vdW-DF2. Lone atoms' formation energies then moved by a mean 0.01 eV (1% of their mean size) and at most 0.14 eV, in 171 cases. The Bader charges' grid wasn't tested.", "Our DFT code, a second code with its own datasets, differed on the energies between states and tops by a mean 0.02 eV (1% of their mean size) and at most 0.14 eV, in 122 cases, and in r²SCAN+rVV10 by a mean 0.02 eV (1% of their mean size) and at most 0.15 eV, in 122 cases. It didn't repeat the formation energies.", "On lattice sites, a larger slab moved those differences in rev-vdW-DF2 by a mean 0.11 eV (13% of their mean size) and at most 0.53 eV, in 18 cases, and the formation energies by a mean 0.09 eV (5% of their mean size) and at most 0.59 eV, in 20 cases.", "Between the atoms, a larger slab moved those differences in rev-vdW-DF2 by a mean 0.08 eV (4% of their mean size) and at most 0.37 eV, in 9 cases, and the formation energies by a mean 0.05 eV (4% of their mean size) and at most 0.20 eV, in 9 cases.", "With three times the starts, on the same potential, 1 of 119 states and 1 of 15 tops were new or over 0.05 eV lower."], "sites": [{"site_under_the_outermost_atoms_Å": 0.2, "the_guest_lies": "beside or over the vacancy, rather than in it", "formation_energy_eV": {"rev-vdW-DF2": 1.16, "RPBE": 1.28, "BEEF-vdW": 1.31, "r²SCAN+rVV10": 1.29, "range": "0.15 eV, 12% of their mean size", "signs": "agree"}, "energy_over_that_at_4.3_Å_eV": {"rev-vdW-DF2": -3.28, "RPBE": -3.14, "BEEF-vdW": -3.18, "r²SCAN+rVV10": -3.45, "range": "0.31 eV, 10% of their mean size", "signs": "agree"}, "in_rev-vdW-DF2": {"move_off_the_site_Å": 1.05, "height_over_the_clean_face's_outermost_atoms_Å": 0.86, "nearest_neighbours_Å": {"Al": [2.85, 2.85, 2.87, 2.87, 3.39, 3.39], "Rh": [2.99, 2.99]}, "bader_charge_e": -0.27, "largest_move_of_a_film_atom_Å": 0.18, "it_and_its_neighbours_Å": "Sn 0.00 0.00 0.86; Al 1.58 2.21 -0.02; Al -1.58 -2.21 -0.02; Al 2.64 -0.70 -0.02; Al -2.64 0.70 -0.02; Rh -0.95 2.65 -0.14; Rh 0.95 -2.66 -0.14; Al -0.50 1.39 -2.19; Al 0.49 -1.40 -2.19"}}, {"site_under_the_outermost_atoms_Å": 2.3, "the_guest_lies": "in the site", "formation_energy_eV": {"rev-vdW-DF2": 3.32, "RPBE": 3.45, "BEEF-vdW": 3.5, "r²SCAN+rVV10": 3.62, "range": "0.30 eV, 9% of their mean size", "signs": "agree"}, "energy_over_that_at_4.3_Å_eV": {"rev-vdW-DF2": -1.11, "RPBE": -0.98, "BEEF-vdW": -0.99, "r²SCAN+rVV10": -1.12, "range": "0.14 eV, 13% of their mean size", "signs": "agree"}, "in_rev-vdW-DF2": {"move_off_the_site_Å": 0.32, "height_over_the_clean_face's_outermost_atoms_Å": -1.94, "nearest_neighbours_Å": {"Rh": [2.72, 2.72, 2.94, 2.94, 3.14, 3.14], "Al": [2.73, 2.73, 2.75, 2.75, 2.88, 2.88, 2.92, 2.92]}, "bader_charge_e": -0.2, "largest_move_of_a_film_atom_Å": 0.5, "it_and_its_neighbours_Å": "Sn 0.00 0.00 -1.94; Rh 1.94 0.69 -0.16; Rh -1.94 -0.69 -0.16; Al -1.56 -2.23 -2.15; Al 1.56 2.23 -2.15; Al 2.64 -0.74 -2.15; Al -2.64 0.74 -2.15; Al 0.51 -1.45 -4.38; Al -0.51 1.45 -4.38; Al -0.55 1.54 0.48; Al 0.55 -1.54 0.48; Rh 0.98 -2.76 -2.25; Rh -0.98 2.76 -2.25; Rh 1.96 0.69 -4.29; Rh -1.96 -0.69 -4.29"}}, {"site_under_the_outermost_atoms_Å": 4.3, "the_guest_lies": "in the site", "formation_energy_eV": {"rev-vdW-DF2": 4.43, "RPBE": 4.42, "BEEF-vdW": 4.49, "r²SCAN+rVV10": 4.74, "range": "0.32 eV, 7% of their mean size", "signs": "agree"}, "in_rev-vdW-DF2": {"move_off_the_site_Å": 0.13, "height_over_the_clean_face's_outermost_atoms_Å": -4.2, "nearest_neighbours_Å": {"Al": [2.72, 2.72, 2.75, 2.75, 2.78, 2.78, 2.79, 2.79], "Rh": [2.84, 2.84, 2.93, 2.93, 3.03, 3.03]}, "bader_charge_e": -0.46, "largest_move_of_a_film_atom_Å": 0.27, "it_and_its_neighbours_Å": "Sn 0.00 0.00 -4.20; Al 1.56 2.23 -4.28; Al -1.56 -2.23 -4.28; Al 2.64 -0.75 -4.28; Al -2.64 0.75 -4.28; Al -0.53 1.51 -1.93; Al 0.53 -1.51 -1.93; Al 0.52 -1.47 -6.52; Al -0.52 1.47 -6.52; Rh -1.95 -0.69 -2.25; Rh 1.95 0.69 -2.25; Rh 0.98 -2.76 -4.29; Rh -0.98 2.76 -4.29; Rh 1.97 0.70 -6.39; Rh -1.97 -0.70 -6.39"}}], "doubts": ["Some of these results are doubtful; see the notes after them."], "notes_on_the_results": {"doubts": ["The state at 2.3 Å isn't the lowest that was found. A structure with one of the film's atoms moved by over 1.5 Å lies 1.71 eV lower, in rev-vdW-DF2 on the structures' mesh, and such structures weren't sought for themselves."]}, "run_times": ["rev-vdW-DF2 single points on a crystal at several volumes in VASP, 3 runs (1 to 2 atoms): 361 to 444 s each on 16 vCPUs (AMD EPYC).", "RPBE single points on a crystal at several volumes in VASP, 3 runs (1 to 2 atoms): 27 to 39 s each on 16 vCPUs (AMD EPYC, Intel Xeon).", "BEEF-vdW single points on a crystal at several volumes in VASP, 3 runs (1 to 2 atoms): 242 to 406 s each on 16 vCPUs (AMD EPYC, Intel Xeon).", "r²SCAN+rVV10 single points on a crystal at several volumes in VASP, 3 runs (1 to 2 atoms): 82 to 303 s each on 16 vCPUs (AMD EPYC).", "a search with the learned potential PET-MAD, 4 runs (72 atoms): 47 to 97 s each on 16 vCPUs (AMD EPYC).", "rev-vdW-DF2 relaxation of a slab in VASP, with the learned potential PET-MAD choosing the steps, 6 runs (72 atoms): 621 to 1,335 s each on 16 vCPUs (AMD EPYC).", "rev-vdW-DF2 single point on a slab in VASP, with Bader's charges by critic2, 4 runs (72 atoms): 408 to 712 s each on 16 vCPUs (AMD EPYC).", "RPBE, BEEF-vdW and r²SCAN+rVV10 single points on a slab in VASP, 4 runs (72 atoms): 2,557 to 4,569 s each on 16 vCPUs (AMD EPYC, Intel Xeon).", "rev-vdW-DF2 test for spin in VASP, 4 runs (72 atoms): 6,451 to 11,806 s each on 16 vCPUs (AMD EPYC)."]}